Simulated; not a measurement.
{"step": "CH2CCH* + O* → CHCCH* + OH*", "face": "Ir(100)", "about": "Part of a network of reactions for the thermal atomic layer deposition of Ir on itself. The slab was cut from the crystal at rev-vdW-DF2's lattice (a = 3.859 Å), and is 7.7 Å thick, with its lowest 60% of atoms held. In rev-vdW-DF2 its surface energy is 22% above that of the lowest face that was tried, (111). In rev-vdW-DF2's tests of this slab with Cl, CO and an adatom, a finer k-mesh than the energies' moved an energy of adsorption by up to 0.009 eV (0.5%), a wider cell (where the site was the same) by 0.02 eV (0.9%), and more held layers by 0.06 eV (3.3%), where the percentages are of those energies' mean size. This face is as it was cut. A real clean Ir(100) takes on a denser, nearly hexagonal top layer, which many adsorbates undo, and which wasn't calculated.", "method": "Plane-wave PAW DFT in our DFT code. rev-vdW-DF2 made the structures and vibrations, from starts that learned potentials proposed, and r²SCAN+rVV10, optB88-vdW and RPBE are single points on those structures. optB88-vdW is close kin to rev-vdW-DF2, so their agreement shows little, and RPBE has no dispersion, so it binds large fragments too weakly. A star marks what is adsorbed. Each fragment is alone in its cell on a clean face, where a film that grows is crowded and rough. Energies are electronic, with no zero-point energy unless they say so. The slab is Ir80, with its lowest 48 atoms held, in a cell of 1.19 nm² by 25 Å, with a dipole correction. Its k-mesh is 2×2 shifted for structures and 3×3 shifted for energies, which are extrapolated from a Gaussian smearing of 0.2 eV. Each energy had a search for lower electronic states. rev-vdW-DF2's also tested for a magnet, and the other methods have spin only where it found one. Wavenumbers are with the slab held still, so by the reduced mass the stretch of a bond to one of its atoms is too low, by up to about half where that atom is much the lighter. Reactants and products are each at their lowest found, and apart, from runs that aren't among those timed here. Atoms count as bonded within 1.22 times the sum of their covalent radii plus 0.1 Å, and hollows of different stacking aren't told apart.", "search": "The learned potential PET-MAD began 18 scans and 40 guesses with the bonds half made, and refined the lowest, which it also tried at 24 other places. Another learned potential climbed from 32 copies of the lowest tops. DFT tried 2 of the lowest paths, and a lower one may exist. Moves between sites and conformers are taken to be faster than the step. One calculator jumped between all these structures, which is the likely cause of any warning on its trajectory's energy.", "known_errors": ["Against 15 barriers of small molecules on Ru, Rh, Ir and NiAl, derived from measurements (three are those of functionals that match molecular beams, one of them RPBE), the mean absolute error was 0.41 eV (46% of the mean size) in rev-vdW-DF2, 0.50 (55%) in r²SCAN+rVV10, 0.35 (39%) in optB88-vdW and 0.16 (18%) in RPBE. On average rev-vdW-DF2 put the 7 from the gas 0.56 eV (77%) too low, the 5 splittings on the surface 0.29 eV (31%) too low and the 3 recombinations 0.28 eV (22%) too high. In rev-vdW-DF2, 29 differences between them of over 0.2 eV (0.87 on average) were 58% off, and 86% had the right sign. So rev-vdW-DF2 missed our pass mark (0.2 eV and 25%, with differences under 50% off and 85% right in sign). RPBE met it. Trends between faces are barely tested. No measured case had a halogen, a precursor or a large ligand, or was on Mo or a silicide.", "A random 162 steps were searched again on PET-MAD alone, about three times as hard and from another seed. In rev-vdW-DF2 its top was over 0.1 eV lower (about 14% of a typical barrier) in 24, and that much higher in 11. Only 10 of the lower ones were converged saddles that lead to the products, and those were at most 0.5 eV lower.", "As a test of the program alone, VASP made r²SCAN+rVV10 single points on the same structures for 1099 steps of smaller fragments without spin. Its barriers differed from our DFT code's by a mean 0.004 eV (0.6% of their mean size), and by at most 0.03."], "outcome": "The top is a saddle that was converged on DFT's forces, with a negative curvature along its mode. DFT relaxations from its two sides gave the structures before and after it. Those could stop at 0.05 eV/Å, so either may be a shelf and no true minimum.", "top_above_the_reactants_eV": {"rev-vdW-DF2": 0.95, "r²SCAN+rVV10": 0.98, "optB88-vdW": 1.01, "RPBE": 1.04, "range": "0.09 eV, 9% of their mean size (0.06 eV without RPBE)"}, "reaction_energy_eV": {"rev-vdW-DF2": 0.31, "r²SCAN+rVV10": 0.23, "optB88-vdW": 0.38, "RPBE": 0.35, "range": "0.15 eV, 47% of their mean size (0.15 eV without RPBE)", "signs": "agree"}, "rates": {"about": "By transition-state theory, at kT/h over the highest in free energy of the top and the two sides, with no tunnelling, diffusion or count of equivalent paths. Where two fragments meet, a constant is per site, and is to be multiplied by both coverages. The adsorbate's atoms vibrate harmonically on a rigid slab, with imaginary modes and those under 50 cm⁻¹ raised to that, which understates the entropy of what is loosely bound.", "°C": [200, 300, 400], "forward": {"rev-vdW-DF2_zero_point_change_to_the_top_eV": -0.15, "rev-vdW-DF2_prefactor_over_the_top_at_300_°C_per_s": "4.4e+12", "log10_rate_constant_per_s": {"rev-vdW-DF2": [4.0, 5.6, 6.7], "r²SCAN+rVV10": [3.7, 5.3, 6.4], "optB88-vdW": [3.4, 5.1, 6.2], "RPBE": [3.1, 4.8, 6.0], "range": [0.9, 0.8, 0.7], "range_without_RPBE": [0.6, 0.5, 0.5]}}, "backward": {"rev-vdW-DF2_zero_point_change_to_the_top_eV": -0.12, "rev-vdW-DF2_prefactor_over_the_top_at_300_°C_per_s": "2.2e+12", "log10_rate_constant_per_s": {"rev-vdW-DF2": [6.8, 7.7, 8.4], "r²SCAN+rVV10": [5.6, 6.7, 7.6], "optB88-vdW": [6.9, 7.8, 8.5], "RPBE": [6.3, 7.3, 8.1], "range": [1.3, 1.1, 0.9], "range_without_RPBE": [1.3, 1.1, 0.9]}}}, "in_rev-vdW-DF2": {"apart": {"CH2CCH*": "C to 2 Ir (×2); C to 1 Ir", "O*": "O to 2 Ir", "CHCCH*": "C to 2 Ir (×3)", "OH*": "O to 2 Ir"}, "along_the_path": {"before": {"eV_against_the_top_on_the_structures_mesh": -0.97, "parting_C4–H5_Å": 1.09, "forming_H5–O7_Å": 2.12, "bonded": "C to 2 Ir (×2); C to 1 Ir; O to 2 Ir"}, "top": {"eV_against_the_top_on_the_structures_mesh": 0.0, "parting_C4–H5_Å": 1.53, "forming_H5–O7_Å": 1.1, "bonded": "C to 2 Ir (×2); C to 1 Ir; O to 2 Ir"}, "after": {"eV_against_the_top_on_the_structures_mesh": -0.1, "parting_C4–H5_Å": 2.08, "forming_H5–O7_Å": 0.99, "bonded": "C to 2 Ir (×2); C to 1 Ir; O to 2 Ir"}}, "at_the_top": {"bonds_to_the_slab_Å": {"C1–Ir(s)": [2.06, 2.11], "C3–Ir(s)": [2.08, 2.2], "C4–Ir(s)": [2.06], "O7–Ir(s)": [2.04, 2.06]}, "own_bonds_Å": {"C1–H2": 1.1, "C1–C3": 1.46, "C3–C4": 1.39, "C4–H6": 1.1, "H5–O7": 1.1}, "bader_charge_e": -0.95, "bader_charges_e": {"C1": -0.23, "H2": 0.08, "C3": -0.2, "C4": -0.27, "H5": 0.47, "H6": 0.09, "O7": -0.88}, "work_function_eV": {"clean": 5.81, "with_it": 5.39}, "d_band_centre_of_the_bonded_atoms_when_clean_eV": -2.02, "largest_move_of_a_slab_atom_Å": 0.15, "wavenumbers_cm-1": "659i 241 266 347 349 426 435 476 504 557 619 740 830 964 972 1065 1175 1272 1465 3003 3033", "structure_Å": "C1 0.00 0.00 1.54; H2 0.02 -0.53 2.50; C3 0.01 1.46 1.50; C4 0.85 2.42 2.05; H5 0.29 3.84 1.92; H6 1.47 2.35 2.95; O7 0.10 4.86 1.54; Ir(s) -1.30 -0.56 0.04; Ir(s) 1.42 -0.54 0.07; Ir(s) -1.32 2.14 0.06; Ir(s) 1.53 2.25 0.12; Ir(s) -1.34 4.92 0.09; Ir(s) 1.52 4.98 0.05"}}, "run_times": ["a search for a fragment's poses with the learned potential PET-MAD (86 atoms): 580 s on 16 vCPUs (AMD EPYC).", "a search for a step's saddles with the learned potential PET-MAD (87 atoms): 622 s on 16 vCPUs (AMD EPYC).", "rev-vdW-DF2 search for a saddle and its ends in our DFT code, with the learned potential PET-MAD choosing the steps (87 atoms): 926 s on 16 vCPUs (Intel Xeon).", "rev-vdW-DF2 relaxation of a slab in our DFT code (80 atoms): 58 s on 16 vCPUs (Intel Xeon).", "rev-vdW-DF2 single point on a slab in our DFT code, with a search for lower electronic states, 3 runs (80 to 87 atoms): 29 to 641 s each on 16 vCPUs (AMD EPYC).", "r²SCAN+rVV10 single point on a slab in our DFT code, with a search for lower electronic states, 2 runs (80 to 87 atoms): 193 to 238 s each on 16 vCPUs (AMD EPYC).", "optB88-vdW single point on a slab in our DFT code, with a search for lower electronic states, 2 runs (80 to 87 atoms): 49 to 156 s each on 16 vCPUs (AMD EPYC, Intel Xeon).", "RPBE single point on a slab in our DFT code, with a search for lower electronic states, 2 runs (80 to 87 atoms): 56 to 106 s each on 16 vCPUs (AMD EPYC, Intel Xeon).", "searches for saddles and their ends with a learned potential, and not DFT (87 atoms): 16 s on one shared H100.", "rev-vdW-DF2 force constants of an adsorbate by finite differences in our DFT code, 2 runs (87 atoms): 417 to 553 s each on 16 vCPUs (AMD EPYC)."]}